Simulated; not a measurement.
{"material": "ZrO2 with Si on 6.25% of the cation sites and uncompensated vacancies on 1.56% of the O sites, stress-free", "wanted": "its permittivity, stiffness and piezoelectric constants", "series": ["ZrO2 with 2 Si on cation sites and n uncompensated anion vacancies, in a cell of 32 formula units, stress-free: the number n changes", "Fluorite oxides with 2 Si on cation sites and 1 uncompensated anion vacancy, in a cell of 32 formula units, stress-free: the host changes", "ZrO2 with n Si on cation sites and 1 uncompensated anion vacancy, in a cell of 32 formula units, stress-free: the number n changes", "ZrO2 with 2 X on cation sites and 1 uncompensated anion vacancy, in a cell of 32 formula units, stress-free: the element X changes"], "method": "Plane-wave PAW DFT in our DFT code, at 0 K, in a neutral periodic cell of 32 formula units, Zr30Si2O63, with a smooth cutoff centred at 570 eV (510 in HSE06). Structures were searched with the learned potential PET-MAD, and relaxed on the forces of r²SCAN+rVV10. The cations are in one fixed quasi-random arrangement. Vacancies and guest anions are on the lowest sites that a search of each stress-free phase found. The search for the tetragonal phase leans against forms in which Hf and Zr lose their eighth bond, so such a form can lie lower. The cell's edges are relaxed and its angles held, but for the monoclinic one. Values in r²SCAN, PBEsol, LDA and HSE06 are each relaxed again in that functional, on its own lattice. Gaps are between the last filled and the first empty level on four k-points that include Γ, after a search for lower electronic states. Optical permittivities and Born charges are by perturbation theory, on k-points that our DFT code refines. The ions' harmonic response, the stiffness and the Berry phases are by finite differences on the k-point (¼, ¼, ¼), and in HSE06 on those four points.", "definitions": "Permittivities are relative and at fixed strain, stiffnesses are at fixed field, and piezoelectric constants are the proper ones. All are those of one domain, with no part from moving walls, hopping defects or a change of phase. Axes 1, 2 and 3 are x, y and z, which lie along or near each cell's a, b and c. In the polar phase a is the long axis, and c points along the polarisation as counted from the fluorite structure. The tetragonal phase has a cell like the fluorite's, and its fourfold axis is that of its largest shift, which is usually a. d33f is along c, with the plane across it clamped. A mean is a third of the trace. The effective polar frequency is that at which one vibration with all the Born charges' strength would give the ions' part of the permittivity. The shifts are means along axis 3, for a field or a strain along it, and linearity is tested only there. Coordinations are Hoppe's effective ones.", "known_errors": ["Mean errors of r²SCAN+rVV10 against measurements at room temperature, with marks that were set beforehand: monoclinic and polar fluorites' static permittivity, 17% on 4 values (mark 25%); bulk yttria-stabilised zirconia's static permittivity, 21% on 4 values (mark 20%) and 44% on 1 change with doping, which misses; doped tetragonal and cubic films' static permittivity, 41% on 6 values (mark 25%), which misses; yttria-stabilised zirconia's optical permittivity, 9% on 1 value (mark 10%).", "For HfO2 and its alloys alone, the sizes were off by these amounts: static permittivity −31 to +145% (8 values).", "For ZrO2 and its alloys alone, the sizes were off by these amounts: static permittivity −11 to +27% (6 values); optical permittivity +9% (1 value).", "Laboratories differ by up to about half on these permittivities. Stiffnesses, piezoelectric constants, strained films and uncompensated vacancies weren't checked against measurements.", "Against denser k-meshes, in one or two doped cells, the semilocal permittivities, stiffnesses and e33 moved by 0.2% at most, and the shears' e by under 2%, but the one k-point splits tetragonal HfO2's two equal principal values by up to 6%.", "In 16 polar cells VASP, along our DFT code's patterns of shifts, differed on average by 2.9% in the ions' part of ε33, 3.7% in e33 and 0.6% in C33.", "In 3 doped hafnias, the standard deviation between two or three quasi-random arrangements was 0 to 2% in the monoclinic phase's mean static permittivity, 1 to 5% in the polar one's, 18 to 39% in the tetragonal one's and 7 to 43% in e33.", "In 5 doped zirconias, the standard deviation between two or three quasi-random arrangements was 0 to 1% in the monoclinic phase's mean static permittivity, 1 to 10% in the polar one's, 2 to 7% in the tetragonal one's and 3 to 32% in e33."], "doubts": ["Some of these results are doubtful; see the notes after them."], "phases": {"polar orthorhombic (Pca2₁)": {"mean_static_permittivity": {"r²SCAN+rVV10": 25.1, "r²SCAN": 25.8, "PBEsol": 26.3, "LDA": 24.9, "HSE06": 24.8}, "static_permittivity_11_22_33": {"r²SCAN+rVV10": [19.8, 27.0, 28.4], "r²SCAN": [20.2, 28.2, 29.1], "PBEsol": [21.0, 28.7, 29.2], "LDA": [20.0, 26.8, 27.8], "HSE06": [19.6, 27.0, 27.9]}, "mean_optical_permittivity": {"r²SCAN+rVV10": 5.14, "r²SCAN": 5.1, "PBEsol": 5.7, "LDA": 5.74, "HSE06": 4.73}, "e33_C_per_m2": {"r²SCAN+rVV10": -1.59, "r²SCAN": -1.49, "PBEsol": -1.52, "LDA": -1.64, "HSE06": -1.49}, "e31_C_per_m2": {"r²SCAN+rVV10": -1.35, "r²SCAN": -1.59, "PBEsol": -1.29, "LDA": -0.91, "HSE06": -1.76}, "e32_C_per_m2": {"r²SCAN+rVV10": -1.35, "r²SCAN": -1.33, "PBEsol": -1.31, "LDA": -1.24, "HSE06": -1.34}, "e15_C_per_m2": {"r²SCAN+rVV10": -0.18, "PBEsol": -0.2, "LDA": -0.09, "HSE06": -0.28}, "e24_C_per_m2": {"r²SCAN+rVV10": 0.79, "r²SCAN": 0.75, "PBEsol": 0.85, "LDA": 0.95, "HSE06": 0.62}, "d33_pm_per_V": {"r²SCAN+rVV10": -3.0, "r²SCAN": -2.6, "PBEsol": -3.0, "LDA": -3.6, "HSE06": -2.5}, "d31_pm_per_V": {"r²SCAN+rVV10": -2.9, "r²SCAN": -4.4, "PBEsol": -2.7, "LDA": -0.8, "HSE06": -5.5}, "d32_pm_per_V": {"r²SCAN+rVV10": -1.7, "r²SCAN": -1.5, "PBEsol": -1.8, "LDA": -1.8, "HSE06": -1.3}, "d15_pm_per_V": {"r²SCAN+rVV10": -3.4, "r²SCAN": -5.4, "PBEsol": -3.9, "LDA": -1.4, "HSE06": -7.2}, "d24_pm_per_V": {"r²SCAN+rVV10": 10.2, "r²SCAN": 9.9, "PBEsol": 12.0, "LDA": 13.3, "HSE06": 7.9}, "d33f_pm_per_V": {"r²SCAN+rVV10": -4.42, "r²SCAN": -4.19, "PBEsol": -4.4, "LDA": -4.53, "HSE06": -4.16}, "C11_C22_C33_GPa": {"r²SCAN+rVV10": [320, 368, 364], "r²SCAN": [299, 364, 363], "PBEsol": [311, 351, 348], "LDA": [344, 368, 360], "HSE06": [290, 371, 371]}, "C23_C13_C12_GPa": {"r²SCAN+rVV10": [127, 105, 125], "r²SCAN": [125, 94, 115], "PBEsol": [121, 104, 122], "LDA": [128, 121, 138], "HSE06": [124, 86, 110]}, "C44_C55_C66_GPa": {"r²SCAN+rVV10": [80, 55, 94], "r²SCAN": [78, 47, 88], "PBEsol": [74, 52, 92], "LDA": [77, 61, 101], "HSE06": [81, 42, 89]}, "Hill_bulk_and_shear_moduli_GPa": {"r²SCAN+rVV10": [195, 88], "r²SCAN": [186, 83], "PBEsol": [188, 83], "LDA": [204, 89], "HSE06": [182, 83]}, "gap_eV": {"r²SCAN+rVV10": 1.41, "r²SCAN": 1.45, "PBEsol": 1.04, "LDA": 0.95, "HSE06": 2.17}, "lattice_constants_A": {"r²SCAN+rVV10": [5.285, 5.044, 5.049], "r²SCAN": [5.305, 5.056, 5.062], "PBEsol": [5.269, 5.034, 5.036], "LDA": [5.219, 4.999, 4.998], "HSE06": [5.291, 5.04, 5.049]}, "what_explains_them_in_r²SCAN+rVV10": {"volume_per_cation_site_A3": 33.65, "density_g_per_cm3": 5.861, "by_element": {"Si": {"coordination": 4.8, "bond_A": 1.731, "bader_charge_e": 3.31, "mean_born_charge_e": 4.15, "shift_against_O_pm_per_MV_per_cm": 0.43, "shift_against_O_pm_per_percent_of_strain": 0.38}, "Zr": {"coordination": 6.4, "bond_A": 2.136, "bader_charge_e": 2.65, "mean_born_charge_e": 5.27, "shift_against_O_pm_per_MV_per_cm": 1.0, "shift_against_O_pm_per_percent_of_strain": -1.21}, "O": {"coordination": 3.1, "bond_A": 2.085, "bader_charge_e": -1.37, "mean_born_charge_e": -2.64}}, "largest_shear_stress_that_the_held_shape_leaves_GPa": 1.1, "vacancies'_and_guest_anions'_sites": [{"what": "anion vacancy", "bonded_sites": ["Si", "Zr", "Zr", "Zr"], "nearest_dopant_A": 2.2}], "effective_polar_frequency_per_cm": 305, "ions'_part_of_the_permittivity_33": {"linear": 23.2, "between fields of ±1 MV/cm": 23.3}, "with_the_ions_clamped": {"e33_C_per_m2": 0.55, "C33_GPa": 435}, "ions'_part_of_e33_C_per_m2": {"linear": -2.14, "between strains of ±0.5%": -2.14}}}, "tetragonal (P4₂/nmc)": {"mean_static_permittivity": {"r²SCAN+rVV10": 39.9, "r²SCAN": 45.3, "PBEsol": 42.1, "LDA": 34.4, "HSE06": 37.1}, "static_permittivity's_principal_values": {"r²SCAN+rVV10": [22.1, 43.8, 54.0], "r²SCAN": [21.5, 46.5, 67.9], "PBEsol": [24.7, 44.9, 56.6], "LDA": [28.1, 33.2, 41.8], "HSE06": [21.5, 39.7, 50.1]}, "mean_optical_permittivity": {"r²SCAN+rVV10": 5.18, "r²SCAN": 5.14, "PBEsol": 5.71, "LDA": 5.74, "HSE06": 4.77}, "Hill_bulk_and_shear_moduli_GPa": {"r²SCAN+rVV10": [184, 48]}, "gap_eV": {"r²SCAN+rVV10": 1.43, "r²SCAN": 1.46, "PBEsol": 1.09, "LDA": 1.01, "HSE06": 2.16}, "lattice_constants_A": {"r²SCAN+rVV10": [5.181, 5.06, 5.067], "r²SCAN": [5.224, 5.072, 5.076], "PBEsol": [5.152, 5.049, 5.059], "LDA": [5.058, 5.012, 5.046], "HSE06": [5.209, 5.059, 5.062]}, "share_of_Hf_and_Zr_with_eight_bonds_of_those_that_vacancies_allow": {"r²SCAN+rVV10": 1.0, "r²SCAN": 0.72, "PBEsol": 1.0, "LDA": 1.0, "HSE06": 0.57}, "what_explains_them_in_r²SCAN+rVV10": {"volume_per_cation_site_A3": 33.21, "density_g_per_cm3": 5.938, "by_element": {"Si": {"coordination": 4.0, "bond_A": 1.675, "bader_charge_e": 3.3, "mean_born_charge_e": 3.68, "shift_against_O_pm_per_MV_per_cm": -0.15}, "Zr": {"coordination": 6.4, "bond_A": 2.144, "bader_charge_e": 2.66, "mean_born_charge_e": 5.36, "shift_against_O_pm_per_MV_per_cm": 1.72}, "O": {"coordination": 3.0, "bond_A": 2.081, "bader_charge_e": -1.37, "mean_born_charge_e": -2.67}}, "largest_shear_stress_that_the_held_shape_leaves_GPa": 0.6, "anions'_mean_tetragonal_shift_along_a_b_c_A": [0.28, 0.01], "vacancies'_and_guest_anions'_sites": [{"what": "anion vacancy", "bonded_sites": ["Si", "Zr", "Zr", "Zr"], "nearest_dopant_A": 2.4}], "effective_polar_frequency_per_cm": 232, "ions'_part_of_the_permittivity_33": {"linear": 40.3, "between fields of ±1 MV/cm": 40.3}}}, "monoclinic (P2₁/c)": {"mean_static_permittivity": {"r²SCAN+rVV10": 19.2, "r²SCAN": 19.6, "PBEsol": 20.1, "LDA": 19.8, "HSE06": 19.0}, "static_permittivity's_principal_values": {"r²SCAN+rVV10": [16.4, 19.6, 21.7], "r²SCAN": [16.7, 20.0, 22.2], "PBEsol": [17.3, 20.4, 22.7], "LDA": [17.2, 20.2, 22.0], "HSE06": [16.3, 19.3, 21.3]}, "mean_optical_permittivity": {"r²SCAN+rVV10": 4.87, "r²SCAN": 4.84, "PBEsol": 5.31, "LDA": 5.31, "HSE06": 4.51}, "Hill_bulk_and_shear_moduli_GPa": {"r²SCAN+rVV10": [199, 86]}, "gap_eV": {"r²SCAN+rVV10": 2.59, "r²SCAN": 2.57, "PBEsol": 2.24, "LDA": 2.28, "HSE06": 3.38}, "lattice_constants_A": {"r²SCAN+rVV10": [5.357, 5.165, 5.139], "r²SCAN": [5.373, 5.181, 5.148], "PBEsol": [5.337, 5.151, 5.138], "LDA": [5.287, 5.087, 5.091], "HSE06": [5.356, 5.172, 5.13]}, "what_explains_them_in_r²SCAN+rVV10": {"angles_deg": [90.0, 90.0, 100.1], "volume_per_cation_site_A3": 34.99, "density_g_per_cm3": 5.636, "by_element": {"Si": {"coordination": 3.5, "bond_A": 1.701, "bader_charge_e": 2.63, "mean_born_charge_e": 3.33, "shift_against_O_pm_per_MV_per_cm": 0.23}, "Zr": {"coordination": 6.5, "bond_A": 2.132, "bader_charge_e": 2.68, "mean_born_charge_e": 5.29, "shift_against_O_pm_per_MV_per_cm": 0.58}, "O": {"coordination": 3.1, "bond_A": 2.087, "bader_charge_e": -1.36, "mean_born_charge_e": -2.62}}, "largest_shear_stress_that_the_held_shape_leaves_GPa": 0.5, "vacancies'_and_guest_anions'_sites": [{"what": "anion vacancy", "bonded_sites": ["Si", "Zr", "Zr"], "nearest_dopant_A": 2.1}], "effective_polar_frequency_per_cm": 353, "ions'_part_of_the_permittivity_33": {"linear": 14.6, "between fields of ±1 MV/cm": 14.7}}}}, "changes": {"from": "ZrO2 with Si on 6.25% of the cation sites, stress-free", "the polar phase's mean static permittivity": {"r²SCAN+rVV10": -1.7, "PBEsol": -1.6, "LDA": -1.5, "methods_agree_on_the_sign": "yes", "note": "In at least one method the other case's polar cell is far from its pure phase."}, "the polar phase's e33, in C/m²": {"r²SCAN+rVV10": 0.04, "PBEsol": 0.06, "LDA": 0.01, "methods_agree_on_the_sign": "too close to tell", "note": "In at least one method the other case's polar cell is far from its pure phase."}, "the polar phase's d33 with its plane clamped, in pm/V": {"r²SCAN+rVV10": 0.14, "PBEsol": 0.13, "LDA": -0.14, "methods_agree_on_the_sign": "no", "note": "In at least one method the other case's polar cell is far from its pure phase."}, "the tetragonal phase's mean static permittivity": {"r²SCAN+rVV10": -1.6, "r²SCAN": -2.9, "PBEsol": -3.0, "LDA": 0.3, "HSE06": -12.5, "methods_agree_on_the_sign": "too close to tell", "note": "In at least one method the other case's tetragonal cell is far from its pure phase."}, "the monoclinic phase's mean static permittivity": {"r²SCAN+rVV10": 0.5, "r²SCAN": 0.5, "PBEsol": 0.6, "LDA": 1.3, "HSE06": 0.6, "methods_agree_on_the_sign": "yes"}}, "r²SCAN+rVV10_structure_of_the_polar_phase": {"cell_A": [[10.571, 0.0, 0.0], [0.0, 10.088, 0.0], [0.0, 0.0, 10.097]], "fractional_positions": {"Si": "0.9478 0.0429 0.0228; 0.7827 0.5081 0.7372", "Zr": "0.9876 0.9873 0.4923; 0.0172 0.7645 0.7548; 0.0167 0.7598 0.2344; 0.9760 0.4919 0.9890; 0.9911 0.4947 0.5062; 0.0133 0.2331 0.7347; 0.0149 0.2609 0.2558; 0.7641 0.9869 0.7544; 0.7599 0.0002 0.2509; 0.7343 0.7429 0.9847; 0.7389 0.7570 0.4960; 0.7727 0.4917 0.2582; 0.7206 0.2711 0.9963; 0.7381 0.2684 0.5242; 0.4947 0.9909 0.9996; 0.4886 0.9931 0.5034; 0.5156 0.7464 0.7469; 0.5206 0.7543 0.2464; 0.4805 0.4821 0.0024; 0.4854 0.4964 0.5022; 0.5104 0.2575 0.7618; 0.5194 0.2596 0.2608; 0.2674 0.9809 0.7564; 0.2697 0.9899 0.2472; 0.2388 0.7533 0.9960; 0.2350 0.7581 0.4956; 0.2614 0.4874 0.7462; 0.2635 0.4880 0.2481; 0.2281 0.2478 0.9974; 0.2448 0.2528 0.4975", "O": "0.8566 0.8436 0.8607; 0.8867 0.8615 0.6159; 0.8622 0.8576 0.3607; 0.9233 0.9026 0.1051; 0.9227 0.5894 0.8098; 0.8124 0.5908 0.5856; 0.9314 0.5969 0.3355; 0.8282 0.6106 0.0928; 0.8031 0.4057 0.8767; 0.8896 0.3757 0.6471; 0.8697 0.3558 0.3860; 0.8851 0.3620 0.1240; 0.9308 0.0869 0.8643; 0.8446 0.1165 0.6122; 0.9279 0.0968 0.3306; 0.8162 0.1100 0.0818; 0.6140 0.8815 0.8689; 0.6421 0.8951 0.6208; 0.6145 0.8944 0.3704; 0.6568 0.8814 0.1187; 0.6848 0.6289 0.8100; 0.5667 0.6654 0.5630; 0.6827 0.6549 0.3237; 0.5665 0.6548 0.0622; 0.6542 0.4069 0.6622; 0.6215 0.3954 0.3905; 0.6313 0.4018 0.1286; 0.6768 0.1526 0.8356; 0.5794 0.1607 0.5825; 0.6847 0.1593 0.3431; 0.5749 0.1451 0.0977; 0.3719 0.8452 0.8743; 0.3887 0.8541 0.6253; 0.3670 0.8565 0.3743; 0.4039 0.8620 0.1244; 0.4340 0.5795 0.8169; 0.3167 0.5914 0.5728; 0.4326 0.5903 0.3205; 0.3156 0.5839 0.0720; 0.3512 0.3533 0.8747; 0.3929 0.3571 0.6239; 0.3683 0.3598 0.3758; 0.3849 0.3461 0.1268; 0.4316 0.0875 0.8280; 0.3242 0.0901 0.5772; 0.4313 0.0976 0.3324; 0.3179 0.0856 0.0672; 0.1246 0.8852 0.8749; 0.1367 0.8929 0.6232; 0.1136 0.8916 0.3727; 0.1639 0.8642 0.1385; 0.1732 0.6425 0.8264; 0.0698 0.6587 0.5773; 0.1789 0.6536 0.3232; 0.0661 0.6500 0.0670; 0.0861 0.3703 0.8728; 0.1394 0.3821 0.6238; 0.1167 0.3933 0.3758; 0.1340 0.3822 0.1221; 0.1800 0.1512 0.8157; 0.0771 0.1523 0.5635; 0.1835 0.1587 0.3183; 0.0619 0.1353 0.0800"}}, "notes_on_the_results": {"doubts": ["In r²SCAN and HSE06 the tetragonal cell has distorted with the cell's own period, and only 57 to 72% of the Hf and Zr that could have eight bonds keep them. That can halve its permittivity. The other methods are in a less distorted form."]}, "run_times": ["one phase's search with PET-MAD, and its r²SCAN+rVV10 relaxations in our DFT code, 6 runs (96 atoms): 314 to 563 s each on 4 vCPUs (AMD EPYC).", "r²SCAN+rVV10 single points in our DFT code with a vacancy on each distinct site, and relaxations with steps from PET-MAD, 3 runs (95 atoms): 1,182 to 2,380 s each on 8 vCPUs (AMD EPYC).", "r²SCAN+rVV10 relaxations and responses to fields and strains, for 3 phases, in our DFT code (95 atoms): 192 s on one H200.", "the phases relaxed again in r²SCAN, in our DFT code, with steps from PET-MAD (95 atoms): 395 s on 8 vCPUs (AMD EPYC).", "r²SCAN relaxations and responses to fields and strains, for 3 phases, in our DFT code (95 atoms): 113 s on one H200.", "the phases relaxed again in PBEsol, in our DFT code, with steps from PET-MAD (95 atoms): 223 s on 8 vCPUs (AMD EPYC).", "PBEsol relaxations and responses to fields and strains, for 3 phases, in our DFT code (95 atoms): 94 s on one H200.", "the phases relaxed again in LDA, in our DFT code, with steps from PET-MAD (95 atoms): 451 s on 8 vCPUs (AMD EPYC).", "LDA relaxations and responses to fields and strains, for 3 phases, in our DFT code (95 atoms): 76 s on one H200.", "HSE06 relaxations and responses to fields and strains, for 3 phases, in our DFT code (95 atoms): 414 s on one H200."]}